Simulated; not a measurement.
{"formula": "Mn6CN", "space_group": "R-3", "property": "Bader charges", "method": {"name": "r²SCAN, with Bader's analysis of the density", "program": "our DFT code", "known_error": "In our tests on over 100 crystals, our DFT code's and VASP's mean charges of an element differed by 0.01 e in the median, and by about 0.3 e at most, in perchlorates, where our DFT code's match a calculation with all the electrons."}, "notes": ["A Bader charge is not an oxidation state: in a salt it's usually smaller, and in an alloy it also counts how the atoms share the space.", "Our own script averages the atoms' charges, and gives any maximum of the density on a bond between two like atoms of a non-metal or metalloid to those atoms.", "Electrons between the atoms, as in an electride, count as an atom's unless the density has a maximum there.", "The remaining notes are on the crystal's structure and ground state.", "r²SCAN can give a metal moments that are too large, or that the real one lacks, and can choose the wrong order.", "r²SCAN's large moments on Mn made several metals' volumes over 5% too large in our tests."], "caution": "The crystal's structure or ground state is in some doubt; see the notes after the results.", "values": {"mean_charges_e": {"Mn": 0.55, "C": -1.65, "N": -1.63}, "mean_basin_volumes_Å3": {"Mn": 12.4, "C": 10.6, "N": 9.8}}, "structure": {"cell": {"a": 4.918, "c": 13.626}, "sites": [["Mn", "18f", 0.0015, 0.3315, 0.2501], ["C", "3a", 0, 0, 0], ["N", "3b", 0, 0, 0.5]], "relaxed_in": "r²SCAN", "starting_structure": "a calculated one from the Alexandria database"}, "ground_state": {"method": "r²SCAN", "program": "our DFT code", "energy_above_hull_meV_per_atom": 57, "magnetic_order": "antiferromagnetic"}, "notes_on_the_results": {"notes": ["The remaining notes are on the crystal's structure and ground state.", "In its magnetic order, a distortion strains the crystal by up to 1.7% and shifts atoms by up to 0.06 Å, which is averaged out in the structure that is given."]}, "run_times": {"this_property": ["Our DFT code, r²SCAN single point with Bader charges (16 atoms, 450 k-points, spin-polarised): 1.7 min on 16 vCPUs (AMD EPYC)."]}}